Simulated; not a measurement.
{"formula": "Ag6BiBr12", "space_group": "R-3", "property": "electric field gradients and quadrupole couplings", "method": {"name": "r²SCAN+rVV10", "program": "dft", "known_error": "In our tests on 74 crystals, 83 quadrupole couplings of various elements lay typically 10% from the measured ones, and within 25% four times in five, though small ones can be far off."}, "notes": ["The gradients are for atoms at rest. Vzz is the tensor's principal value of largest size. A coupling is the size of eQVzz/h, for the isotope's tabulated quadrupole moment Q (Stone, IAEA, INDC(NDS)-0833, 2021, and for Bi arXiv:2503.19488). A site's number counts its element's sites in the structure's order. The gradients are calculated with harder PAW data than usual, which can change the gradients at elements other than Bi by about a tenth.", "Spin–orbit coupling is left out, which can move the gradients at and beside Bi. In our tests it moved some heavy elements' by next to nothing, and Bi's in Bi₂Se₃ by over half."], "caution": "Some of these results are doubtful; see the notes after them.", "structure": {"cell": {"a": 10.867, "c": 18.186}, "sites": [["Ag", "18f", 0.0433, 0.2599, 0.6631], ["Bi", "3a", 0, 0, 0], ["Br", "18f", 0.0335, 0.2127, 0.3981], ["Br", "18f", 0.0742, 0.2401, 0.9085]], "relaxed_in": "r²SCAN+rVV10", "starting_structure": "a calculated one from the Alexandria database"}, "values": {"sites": {"Ag": {"Vzz_1e21_V_per_m2": 3.44, "asymmetry": 0.63}, "Bi": {"Vzz_1e21_V_per_m2": 3.15, "asymmetry": 0.0, "Vzz_axis": "along c", "isotope": "209Bi", "quadrupole_coupling_size_MHz": 32.1, "highest_NQR_line_MHz": 5.36}, "Br1": {"Vzz_1e21_V_per_m2": -23.6, "asymmetry": 0.94, "isotope": "79Br", "quadrupole_coupling_size_MHz": 176, "highest_NQR_line_MHz": 100}, "Br2": {"Vzz_1e21_V_per_m2": -12.5, "asymmetry": 0.54, "isotope": "79Br", "quadrupole_coupling_size_MHz": 93.2, "highest_NQR_line_MHz": 48.8}}}, "ground_state": {"method": "r²SCAN+rVV10", "program": "dft", "energy_above_hull_meV_per_atom": 83, "magnetic_order": "none"}, "notes_on_the_results": {"notes": ["By Löwdin's projections, Bi's p orbital along the axis of Vzz holds 0.66 electrons, and the two across it 0.69 each on average. These counts move charge from anions to cations, so they compare only between sites with like neighbours, and to about 0.03 electron. In our tests an imbalance of under 0.2 electron followed the gradient poorly.", "At Ag, Br1 and Br2, a coarser mesh of k-points may change the gradient by up to a quarter, or by 0.04 × 10²¹ V/m² where it is small.", "Where the asymmetry is near 1, Vzz's sign and axis say little.", "The remaining notes are on the crystal's structure and ground state.", "By the formula's charges, there are holes on its Ag or its anions, which r²SCAN+rVV10 may spread too far. So the real crystal may have moments or a gap, as most other salts with such holes do in our calculations."]}, "run_times": {"this_property": ["r²SCAN+rVV10 single point with electric field gradients, 2 runs (19 atoms, 800 eV cutoff): 83 s (162 k-points) and 4.0 min (400 k-points) on 16 vCPUs (Intel Xeon).", "r²SCAN+rVV10 single point (19 atoms, 162 k-points): 40 s on 16 vCPUs (Intel Xeon).", "Together these used 96 vCPU-minutes."]}}